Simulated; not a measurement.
{"formula": "TaFe2Ru", "space_group": "F-43m", "property": "magnetocrystalline anisotropy and orbital moments", "method": {"name": "r²SCAN with spin–orbit coupling, by second variation with a local stand-in for r²SCAN's exchange–correlation kernel in the spins' response", "program": "dft", "known_error": "We haven't tested its orbital moments against measurements."}, "notes": ["Orbital moments are means over a site's atoms, within atomic spheres, in second variation, and positive where parallel to the atom's spin.", "The finest k-mesh has 729 points, with 44 empty bands and a smearing of 0.1 eV.", "An element's sites are numbered as they come in the structure.", "The remaining notes are on the crystal's structure and ground state.", "r²SCAN puts the magnetic metals Cr, Fe and Co too low in energy beside many of their compounds, so one that has been made can seem unstable, most of all where that element is among its competing phases.", "r²SCAN can give a metal moments that are too large, or that the real one lacks, and can choose the wrong order."], "values": {"anisotropy_constant_MJ_per_m3": null, "spin_magnetisation_T": 1.05, "orbital_moments_μB": {"spins along a": {"Ta": -0.015, "Fe1": 0.072, "Fe2": 0.045, "Ru": 0.019}}}, "structure": {"cell": {"a": 6.038}, "sites": [["Ta", "4a", 0, 0, 0], ["Fe", "4b", 0.5, 0.5, 0.5], ["Fe", "4c", 0.25, 0.25, 0.25], ["Ru", "4d", 0.75, 0.75, 0.75]], "relaxed_in": "r²SCAN", "starting_structure": "a calculated one from the Open Quantum Materials Database"}, "ground_state": {"method": "r²SCAN", "program": "dft", "energy_above_hull_meV_per_atom": 66, "magnetic_order": "ferromagnetic"}, "notes_on_the_results": {"notes": ["Spin–orbit coupling is added to the collinear state by second variation. In r²SCAN the spin moments within atomic spheres are Ta −0.29, Fe1 3.17, Fe2 1.97, Ru 0.57 μB.", "The crystal and its order are cubic, so to second order in the coupling no direction is favoured. The fourth-order constant that is left isn't calculated. In a metal it is usually some hundredths of a MJ/m³, but can be much more where an atom has a large orbital moment."]}, "run_times": {"this_property": ["r²SCAN single point with force-theorem magnetic anisotropy (4 atoms, 9×9×9 k-mesh, spin-polarised): 15 s on 4 vCPUs (AMD EPYC)."]}}